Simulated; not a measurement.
{"formula": "HgCd3S4", "space_group": "Pmn2_1", "property": "lattice thermal conductivity", "of": {"temperature_K": 300}, "method": {"name": "the phonons' Boltzmann equation with three-phonon, four-phonon and isotope scattering, and wave-like tunnelling between branches, on forces from r²SCAN+rVV10", "program": "The DFT code, phono3py 4.13 and FourPhonon 1.3, with our own scripts for the force constants", "known_error": "In our test of r²SCAN near 300 K on 44 crystals that are bonded in three dimensions, it lay typically 13% above single crystals' measured values and 50% above polycrystals', and one in ten was off by a factor of 2."}, "notes": ["Hg and Cd are ordered here on sites with like surroundings, over which a real sample may mix them at random. The conductivity is the ordered model's. Scattering by disorder is left out, so the disordered alloy's may be several times lower, above all where it mixes unlike masses.", "The conductivity is a mean over directions, for the perfect lattice as it is at 0 K, whether or not that survives to this temperature.", "The force constants were fitted to the forces in 86 randomly displaced supercells, with Born charges found by perturbation theory with r²SCAN.", "The strongest bonds set the cubic forces' share, which says little of a loosely held atom.", "The carriers' medians are weighted by the heat that each mode carries, and that of the free path needn't be the product of the other two. These medians follow whichever modes still carry the heat, so more scattering can raise them.", "Branches are counted from the lowest at each wavevector.", "The phonons' mesh has 441 wavevectors, and a listed mode's share of the heat is that of all its equivalent wavevectors together. The modes nearest Γ also stand for the longer waves that the mesh misses, so their shares, and those of the lowest frequencies, depend on the mesh. The four-phonon rates are sampled at random, so the lifetime and share of a mode that is scattered mostly that way can be far off.", "Tunnelling between branches is in the conductivity, and is left out of the shares of the heat and of the medians.", "An element's sites are numbered in the order in which the structure lists them.", "Wavevectors q are in the reciprocal axes of the conventional cell.", "The values leave out spin–orbit coupling.", "The remaining notes are on the crystal's structure and ground state.", "Without spin–orbit coupling, a narrow gap in r²SCAN+rVV10 of a compound of Sb, Te, Hg or Tl can be too wide as well as too narrow."], "values": {"conductivity_W_per_m_K": 1.7, "conductivity_by_axis_W_per_m_K": {"a": 1.8, "b": 1.5, "c": 1.8}, "isotopically_pure_conductivity_W_per_m_K": 1.7, "conductivity_in_100_nm_grains_W_per_m_K": 1.2, "conductivity_by_axis_within_one_100_nm_grain_W_per_m_K": {"a": 1.3, "b": 1.1, "c": 1.3}, "frequency_below_which_heat_is_carried_in_100_nm_grains_cm-1": {"50%": 52, "90%": 114}, "percent_of_heat_by_the_lowest_three_branches_in_100_nm_grains": 34, "lattice_thermal_diffusivity_mm2_per_s": 1.1, "isochoric_heat_capacity_MJ_per_m3_K": 1.53, "heat_carriers": {"median_free_path_nm": 15, "median_speed_km_per_s": 1.4, "median_lifetime_ps": 11, "percent_of_heat_capacity_that_carries_half_the_heat": 1.5}, "frequency_below_which_heat_is_carried_cm-1": {"50%": 30, "90%": 105}, "percent_of_heat_by_frequency_cm-1": {"0 to 20": 31, "20 to 40": 22, "40 to 60": 18, "60 to 80": 10, "80 to 100": 7, "100 to 120": 7, "over 120": 5}, "percent_of_heat_by_branch": {"1": 19, "2": 22, "3": 10, "4": 1, "5": 1, "6": 1, "7 to 48": 47}, "modes_that_carry_the_most_heat": [{"branch": 3, "at": "q = (0, 1/7, 0)", "equivalent_wavevectors": 2, "frequency_cm-1": 25, "speed_km_per_s": 3.6, "lifetime_ps": 44, "percent_of_heat": 3.6}, {"branch": 3, "at": "q = (1/7, 0, 0)", "equivalent_wavevectors": 2, "frequency_cm-1": 22, "speed_km_per_s": 3.6, "lifetime_ps": 40, "percent_of_heat": 2.7}, {"branch": 2, "at": "q = (1/7, 0, 1/9)", "equivalent_wavevectors": 4, "frequency_cm-1": 14, "speed_km_per_s": 2.3, "lifetime_ps": 58, "percent_of_heat": 2.7}, {"branch": 2, "at": "q = (0, 1/7, 1/9)", "equivalent_wavevectors": 4, "frequency_cm-1": 15, "speed_km_per_s": 2.2, "lifetime_ps": 58, "percent_of_heat": 2.7}, {"branch": 2, "at": "q = (1/7, 0, 0)", "equivalent_wavevectors": 2, "frequency_cm-1": 9, "speed_km_per_s": 1.6, "lifetime_ps": 180, "percent_of_heat": 2.5}, {"branch": 1, "at": "q = (1/7, 0, 0)", "equivalent_wavevectors": 2, "frequency_cm-1": 9, "speed_km_per_s": 1.5, "lifetime_ps": 200, "percent_of_heat": 2.4}, {"branch": 2, "at": "q = (0, 1/7, 0)", "equivalent_wavevectors": 2, "frequency_cm-1": 11, "speed_km_per_s": 1.6, "lifetime_ps": 130, "percent_of_heat": 2.0}, {"branch": 2, "at": "q = (1/7, 1/7, 1/9)", "equivalent_wavevectors": 8, "frequency_cm-1": 16, "speed_km_per_s": 1.6, "lifetime_ps": 44, "percent_of_heat": 1.9}], "heat_capacity_weighted_anharmonic_linewidth_percent_of_frequency": 2.3, "cubic_forces_at_classical_thermal_displacements_percent_of_harmonic": 24, "four_phonon_percent_of_heat_carrying_phonons_scattering": 32, "tunnelling_percent_of_conductivity": 8}, "structure": {"cell": {"a": 8.297, "b": 7.186, "c": 6.758}, "sites": [["Hg", "2a", 0, 0.1666, 0], ["Cd", "2a", 0, 0.8337, 0.4994], ["Cd", "4b", 0.2501, 0.3333, 0.4993], ["S", "2a", 0, 0.1667, 0.3787], ["S", "2a", 0, 0.8311, 0.8747], ["S", "4b", 0.2483, 0.6657, 0.3747]], "relaxed_in": "r²SCAN+rVV10", "starting_structure": "a calculated one from the Alexandria database"}, "ground_state": {"method": "r²SCAN+rVV10", "program": "dft", "energy_above_hull_meV_per_atom": 13, "magnetic_order": "none"}, "notes_on_the_results": {"notes": ["The conductivity would be 73% higher without four-phonon scattering, and 2% lower in the relaxation-time approximation. The rise without four-phonon scattering is more than those collisions' share suggests, partly since it rests on modes with little other scattering, which are sampled coarsely.", "Our own correction for the longest sound waves, which phono3py's mesh samples poorly, gives 13% of the conductivity.", "The grains' walls are taken to scatter every phonon. The conductivity in grains includes 0.14 W/(m K) of tunnelling, which was calculated again with the walls' scattering added to the modes' widths. The values by axis within one grain include tunnelling.", "Tunnelling isn't calculated again for the mean values without four-phonon scattering and with one isotope of each element, but is held at 0.13 W/(m K).", "By the fitted force constants, the lowest optical mode at Γ is 27 cm⁻¹, moving the atoms mostly along a, with 70% of its kinetic energy on Hg and 20% on Cd (19% on Cd1); and the lowest mode of the waves that double the cell, at q = (0, 1/2, 0), is 25 cm⁻¹, moving the atoms mostly along a, with 64% of its kinetic energy on Hg, 25% on Cd (15% on Cd1) and 12% on S. Under 40 cm⁻¹ the fit can be off by tens of cm⁻¹, and can hide a weak instability. A mode can be low because its atoms are heavy, so these shares needn't show which atom is held most loosely.", "A separate calculation of its harmonic spectrum, by frozen waves, found no imaginary mode at its own wavevectors."]}, "run_times": {"this_property": ["Drawing of randomly displaced supercells: 3 s on 4 vCPUs (Intel Xeon).", "r²SCAN+rVV10 single point, 90 runs: from 11 s (48 atoms, 2×2×2 k-mesh) to 52 s (80 atoms, 12 k-points) on 16 vCPUs (AMD EPYC), summing to 30 min.", "r²SCAN DFPT permittivity and Born charges with their ground state (16 atoms, 72 k-points, 336-point k-mesh for the density and further k-points of its own for the field's response): 2.8 min on 16 vCPUs (AMD EPYC).", "phono3py and FourPhonon, phonon Boltzmann transport with three-phonon scattering and randomly sampled four-phonon processes, after a fit of force constants to given forces (16 atoms, 441 three-phonon q-points): 4.5 min on 16 vCPUs (AMD EPYC).", "Together these used 10 vCPU-hours."]}}